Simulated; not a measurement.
{"formula": "CuGaO2", "space_group": "Pna2_1", "property": "quasiparticle band gap", "method": {"name": "G₀W₀ from r²SCAN with the DFT code's correction for the incomplete basis, without phonons or spin–orbit coupling, but for the values that name the coupling", "program": "The DFT code, with the basis correction from", "known_error": "In our tests on 40 compounds of Cu, G₀W₀ from r²SCAN with the basis correction and the self-energy's diagonal alone missed 26 measured band gaps by 0.3 eV on average (by 14% in the median) and by 0.8 at worst, and was too wide in 6 and too narrow in 20. It lay from 0.19 eV below to 0.78 eV above the 14 measured optical gaps, which excitons can lower, and differed from them by 7% in the median. Spin–orbit coupling was included in those tests."}, "notes": ["For the gap with spin–orbit coupling, each band edge is moved as the coupling moves it in r²SCAN.", "Coordinates of k are in the reciprocal axes of the conventional cell.", "The remaining notes are on the crystal's structure and ground state.", "r²SCAN binds monovalent Cu in oxides too weakly against divalent Cu and the metal, by about 0.1 eV for each Cu atom in our test against measurement. So it makes Cu₂O unstable against CuO and Cu, though the real one is stable."], "structure": {"cell": {"a": 5.5, "b": 6.618, "c": 5.236}, "sites": [["Cu", "4a", 0.0133, 0.1201, 0], ["Ga", "4a", 0.0799, 0.6229, -0.0384], ["O", "4a", 0.0584, 0.6032, 0.6083], ["O", "4a", 0.1001, 0.1548, 0.5669]], "relaxed_in": "r²SCAN", "starting_structure": "a calculated one from the Materials Project"}, "values": {"band_gap_eV": 1.2, "gap_type": "indirect", "valence_top_at": "zone-boundary point k = (0.5, 0.5, 0.5)", "conduction_bottom_at": "Γ", "least_direct_gap_eV": 1.38, "least_direct_gap_at": "Γ", "numerical_error_eV": 0.25, "quasiparticle_weight_at_valence_top": 0.58, "quasiparticle_weight_at_conduction_bottom": 0.66, "gap_between_the_same_states_in_r²SCAN_eV": 0.55, "gap_between_the_same_states_with_bare_exchange_eV": 7.6, "band_gap_with_spin_orbit_eV": 1.2, "least_direct_gap_with_spin_orbit_eV": 1.31}, "measured": ["Measured: band gap 1.47 eV (powder, diffuse reflectance absorption edge).", "Measured: optical gap 1.47 eV (at an unstated temperature, by diffuse reflectance, on a powder)."], "ground_state": {"method": "r²SCAN", "program": "dft", "energy_above_hull_meV_per_atom": 174, "band_gap_eV": 0.55, "magnetic_order": "none"}, "notes_on_the_results": {"notes": ["On 64 k-points, with the screening and the empty bands cut off at 100 eV, G₀W₀'s gap is an unconverged 1.21 eV between the final edge states. Extrapolating the mesh, from 32 and 64 points, changes that by 0.00 eV. The DFT code's own correction for the incomplete basis, taken from two further runs on that finer mesh, one without it and one with it and with the program's own choice of bands and screening cutoff, changes it by 0.00 eV. The numerical error is about ±0.25 eV, mostly from the basis. The basis's share of that error isn't measured for this crystal, but is taken as 40% of the correction, and at least 0.25 eV.", "With a quasiparticle's weight this low, the one-step correction is unreliable.", "The compact d levels of Cu converge very slowly with the basis in GW, so where they form a band edge, the gap rests on the DFT code's correction for that basis, and may be off by a few tenths of an eV.", "Spin–orbit coupling changes r²SCAN's gap by under 0.02 eV.", "As is usual, this G₀W₀ takes only the self-energy's diagonal, and linearises the quasiparticle equation. The weights Z are from the runs without the basis correction.", "The DFT code gives the quasiparticle levels and their correction for the basis, and our own scripts extrapolate them in k-points and interpolate them onto a denser mesh of k-points.", "The remaining notes are on the crystal's structure and ground state.", "The crystal lies 174 meV per atom above another structure of this formula, one from the Materials Project in space group R-3m."]}, "run_times": {"this_property": ["G₀W₀@r²SCAN quasiparticle energies with their ground state, 2 runs (16 atoms, 521 bands, 100 eV screening cutoff): 42 s (32 k-points) and 1.8 min (64 k-points) on 16 vCPUs (AMD EPYC).", "r²SCAN single point with band energies, 2 runs (16 atoms, 120 k-points): 17 s (bands at 18 k-points) and 18 s (bands at 1 k-point) on 4 vCPUs (AMD EPYC).", "G₀W₀@r²SCAN quasiparticle energies without the basis correction, with their ground state (16 atoms, 64 k-points, 521 bands, 100 eV screening cutoff): 5.9 min on 4 vCPUs (Intel Xeon).", "G₀W₀@r²SCAN quasiparticle energies with the basis correction, with their ground state (16 atoms, 64 k-points, 362 bands, 100 eV screening cutoff): 8.2 min on 4 vCPUs (Intel Xeon).", "r²SCAN+SOC single point with band energies (16 atoms, 72 k-points, with a search for the band edges over many further k-points): 59 s on 16 vCPUs (Intel Xeon).", "Together these used 1.9 vCPU-hours."]}}